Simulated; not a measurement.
{"formula": "Mo3Co3C", "space_group": "Fd-3m", "property": "phonon spectrum", "method": {"name": "harmonic phonons by finite displacements in r²SCAN", "program": "13 for the dynamical matrices, with our own scripts for the force constants, their interpolation and the sums", "known_error": "In our tests on crystals that r²SCAN makes magnetic metals, the highest optical frequency at Γ, without any longitudinal shift, was typically 4% from the measured one and at worst 19% (12 crystals), but it gave a stable ferromagnet (hcp Co) a large imaginary mode in two programs. Those tests had phonopy's usual interpolation, and not this one, which hasn't been tested against measurement. It's least sure for the softest sound waves, which it can make too stiff or too soft, and so for the displacements, above all in layers, chains or molecules."}, "notes": ["The force constants are from frozen waves at 3 distinct wavevectors, on a superlattice that is at least 15 Å across.", "The electrons are smeared by 0.15 eV, which weakens any anomaly that comes from the Fermi surface.", "The sums over the modes are given whether or not the crystal survives to each temperature, and leave out anharmonicity, thermal expansion, the electrons' part and the spins' part.", "The k-points can move a metal's low modes far: in our tests a denser mesh raised one by half in one metal, and made a large imaginary one real in another.", "An instability that the Fermi surface causes between the calculated wavevectors could be missed, as could a weak one to a uniform strain.", "The Debye temperature is that of a Debye spectrum with the same mean frequency, and can lie far from the usual one, which rests on the sound waves.", "The remaining notes are on the crystal's structure and ground state.", "r²SCAN puts the magnetic metals Cr, Fe and Co too low in energy beside many of their compounds, so one that has been made can seem unstable, most of all where that element is among its competing phases.", "r²SCAN can give a metal moments that are too large, or that the real one lacks, and can choose the wrong order."], "structure": {"origin_choice": 2, "cell": {"a": 11.054}, "sites": [["Mo", "48f", 0.4282, 0.125, 0.125], ["Co", "16c", 0, 0, 0], ["Co", "32e", 0.2047, 0.2047, 0.2047], ["C", "16d", 0.5, 0.5, 0.5]], "relaxed_in": "r²SCAN", "starting_structure": "a calculated one from the Materials Project"}, "values": {"has_imaginary_modes": false, "highest_frequency_cm-1": 658, "optical_frequencies_at_gamma_cm-1": [90, 90, 111, 111, 111, 115, 115, 115, 123, 123, 123, 127, 129, 129, 129, 129, 129, 129, 130, 130, 136, 136, 136, 139, 139, 139, 144, 144, 148, 148, 148, 158, 177, 177, 177, 179, 179, 179, 188, 188, 188, 193, 193, 193, 198, 198, 198, 211, 211, 211, 224, 245, 245, 245, 247, 247, 250, 250, 250, 256, 256, 256, 274, 274, 276, 311, 312, 312, 312, 571, 571, 571, 604, 619, 619, 619, 654, 654, 654, 658, 658], "frequencies_at_zone_boundary_cm-1": {"X": [33, 33, 75, 75, 78, 78, 92, 92, 103, 103, 107, 107, 107, 107, 121, 121, 127, 127, 132, 132, 136, 136, 144, 144, 150, 150, 151, 151, 157, 157, 160, 160, 167, 167, 169, 169, 170, 170, 170, 170, 182, 182, 184, 184, 192, 192, 194, 194, 202, 202, 213, 213, 218, 218, 227, 227, 248, 248, 256, 256, 263, 263, 264, 264, 271, 271, 272, 272, 311, 311, 315, 315, 565, 565, 590, 590, 618, 618, 622, 622, 639, 639, 650, 650], "L": [74, 74, 78, 78, 78, 78, 88, 93, 93, 106, 106, 107, 108, 109, 115, 115, 126, 128, 129, 132, 132, 138, 144, 144, 146, 146, 147, 147, 153, 157, 160, 160, 163, 163, 167, 167, 167, 172, 172, 174, 185, 187, 187, 189, 190, 190, 196, 196, 197, 197, 200, 218, 218, 222, 238, 238, 238, 253, 256, 256, 260, 260, 263, 265, 265, 272, 272, 278, 310, 312, 315, 315, 563, 563, 576, 597, 616, 623, 623, 627, 627, 643, 654, 654]}, "dispersion_cm-1": {"(ζ, 0, 0)": {"ζ = 0": [0, 0, 0, 90, 90, 111, 111, 111, 115, 115, 115, 123, 123, 123, 127, 129, 129, 129, 129, 129, 129, 130, 130, 136, 136, 136, 139, 139, 139, 144, 144, 148, 148, 148, 158, 177, 177, 177, 179, 179, 179, 188, 188, 188, 193, 193, 193, 198, 198, 198, 211, 211, 211, 224, 245, 245, 245, 247, 247, 250, 250, 250, 256, 256, 256, 274, 274, 276, 311, 312, 312, 312, 571, 571, 571, 604, 619, 619, 619, 654, 654, 654, 658, 658], "ζ = 1/2*": [38, 38, 79, 89, 89, 89, 93, 100, 100, 105, 110, 110, 110, 118, 120, 121, 126, 131, 131, 133, 134, 134, 140, 140, 142, 142, 144, 144, 146, 150, 150, 154, 157, 157, 171, 171, 174, 177, 179, 179, 183, 183, 185, 186, 187, 194, 194, 198, 198, 199, 202, 213, 221, 221, 229, 247, 247, 247, 254, 255, 255, 258, 258, 260, 263, 272, 274, 276, 311, 312, 314, 314, 567, 567, 575, 600, 614, 619, 619, 643, 646, 646, 649, 655], "ζ = 1": [33, 33, 75, 75, 78, 78, 92, 92, 103, 103, 107, 107, 107, 107, 121, 121, 127, 127, 132, 132, 136, 136, 144, 144, 150, 150, 151, 151, 157, 157, 160, 160, 167, 167, 169, 169, 170, 170, 170, 170, 182, 182, 184, 184, 192, 192, 194, 194, 202, 202, 213, 213, 218, 218, 227, 227, 248, 248, 256, 256, 263, 263, 264, 264, 271, 271, 272, 272, 311, 311, 315, 315, 565, 565, 590, 590, 618, 618, 622, 622, 639, 639, 650, 650]}, "(ζ, ζ, 0)": {"ζ = 0": [0, 0, 0, 90, 90, 111, 111, 111, 115, 115, 115, 123, 123, 123, 127, 129, 129, 129, 129, 129, 129, 130, 130, 136, 136, 136, 139, 139, 139, 144, 144, 148, 148, 148, 158, 177, 177, 177, 179, 179, 179, 188, 188, 188, 193, 193, 193, 198, 198, 198, 211, 211, 211, 224, 245, 245, 245, 247, 247, 250, 250, 250, 256, 256, 256, 274, 274, 276, 311, 312, 312, 312, 571, 571, 571, 604, 619, 619, 619, 654, 654, 654, 658, 658], "ζ = 1/2*": [50, 72, 78, 80, 84, 86, 90, 91, 96, 104, 105, 105, 106, 111, 124, 124, 125, 129, 130, 130, 133, 137, 142, 143, 144, 145, 147, 148, 149, 153, 158, 159, 159, 159, 170, 170, 172, 173, 175, 177, 181, 186, 187, 189, 192, 193, 194, 196, 196, 197, 203, 210, 213, 230, 232, 240, 246, 246, 256, 256, 259, 261, 264, 264, 265, 272, 272, 276, 311, 312, 315, 315, 564, 564, 578, 597, 615, 620, 621, 631, 640, 646, 647, 652], "ζ = 1": [33, 33, 75, 75, 78, 78, 92, 92, 103, 103, 107, 107, 107, 107, 121, 121, 127, 127, 132, 132, 136, 136, 144, 144, 150, 150, 151, 151, 157, 157, 160, 160, 167, 167, 169, 169, 170, 170, 170, 170, 182, 182, 184, 184, 192, 192, 194, 194, 202, 202, 213, 213, 218, 218, 227, 227, 248, 248, 256, 256, 263, 263, 264, 264, 271, 271, 272, 272, 311, 311, 315, 315, 565, 565, 590, 590, 618, 618, 622, 622, 639, 639, 650, 650]}, "(ζ, ζ, ζ)": {"ζ = 0": [0, 0, 0, 90, 90, 111, 111, 111, 115, 115, 115, 123, 123, 123, 127, 129, 129, 129, 129, 129, 129, 130, 130, 136, 136, 136, 139, 139, 139, 144, 144, 148, 148, 148, 158, 177, 177, 177, 179, 179, 179, 188, 188, 188, 193, 193, 193, 198, 198, 198, 211, 211, 211, 224, 245, 245, 245, 247, 247, 250, 250, 250, 256, 256, 256, 274, 274, 276, 311, 312, 312, 312, 571, 571, 571, 604, 619, 619, 619, 654, 654, 654, 658, 658], "ζ = 1/4*": [43, 43, 73, 85, 85, 99, 101, 101, 103, 103, 115, 116, 116, 118, 118, 121, 123, 124, 127, 131, 131, 135, 137, 137, 140, 140, 146, 146, 147, 150, 150, 152, 157, 157, 171, 174, 174, 175, 180, 180, 180, 183, 183, 189, 190, 194, 195, 195, 196, 196, 207, 216, 216, 220, 238, 238, 249, 249, 253, 253, 258, 258, 258, 258, 258, 273, 273, 276, 311, 312, 313, 313, 567, 567, 573, 601, 617, 618, 618, 644, 644, 649, 655, 655], "ζ = 1/2": [74, 74, 78, 78, 78, 78, 88, 93, 93, 106, 106, 107, 108, 109, 115, 115, 126, 128, 129, 132, 132, 138, 144, 144, 146, 146, 147, 147, 153, 157, 160, 160, 163, 163, 167, 167, 167, 172, 172, 174, 185, 187, 187, 189, 190, 190, 196, 196, 197, 197, 200, 218, 218, 222, 238, 238, 238, 253, 256, 256, 260, 260, 263, 265, 265, 272, 272, 278, 310, 312, 315, 315, 563, 563, 576, 597, 616, 623, 623, 627, 627, 643, 654, 654]}}, "density_of_states": {"bin_width_cm-1": 40, "percent_of_modes": [0, 4, 12, 22, 20, 7, 15, 5, 0, 0, 0, 0, 0, 0, 5, 6, 4]}, "mean_frequency_cm-1": 240, "mean_frequency_by_element_cm-1": {"Mo": 158, "Co": 205, "C": 588}, "debye_temperature_of_the_mean_frequency_K": 460, "widest_gap_cm-1": 247, "branch_groups": [{"branches": 68, "range_cm-1": [0, 278], "kinetic_energy_percent": {"Mo": 52, "Co": 47}}, {"branches": 4, "range_cm-1": [310, 316], "kinetic_energy_percent": {"Co": 99}}, {"branches": 4, "range_cm-1": [563, 604], "kinetic_energy_percent": {"C": 92}}, {"branches": 8, "range_cm-1": [613, 658], "kinetic_energy_percent": {"C": 95}}], "zero_point_energy_meV_per_atom": 44.6, "vibrational_free_energy_meV_per_atom": {"50 K": 44, "100 K": 42, "200 K": 27, "298 K": 2, "600 K": -113, "1000 K": -323}, "vibrational_entropy_J_per_K_mol_atoms": {"50 K": 2.1, "100 K": 8.3, "200 K": 19.7, "298 K": 27.9, "600 K": 44.1, "1000 K": 56.5}, "isochoric_heat_capacity_J_per_K_mol_atoms": {"50 K": 5.2, "100 K": 12.9, "200 K": 19.3, "298 K": 21.8, "600 K": 24.0, "1000 K": 24.6}, "isochoric_specific_heat_at_298_K_J_per_g_K": 0.32, "mean_on_site_force_constant_N_per_m": {"Mo": 179, "Co": 162, "C": 254}, "rms_displacement_along_one_axis_at_298_K_Å": {"Mo": 0.074, "Co": 0.072, "C": 0.071}, "rms_displacement_along_one_axis_at_0_K_Å": {"Mo": 0.037, "Co": 0.04, "C": 0.053}}, "ground_state": {"method": "r²SCAN", "program": "dft", "energy_above_hull_meV_per_atom": 60, "magnetic_order": "ferromagnetic"}, "notes_on_the_results": {"notes": ["For the interpolation, each force constant is shared among its pair's periodic images, with weights that fall as the seventh power of their distance, and the shares are then adjusted to meet Born and Huang's conditions of rotational invariance and zero stress. That leaves the modes at the superlattice's own wavevectors as they were calculated.", "The structure was relaxed with older ones.", "The zone's boundary is listed only where a wave doubles the cell. The softest mode there has 71% of its kinetic energy on Mo and 28% on Co. Mo moves furthest.", "The forces are those of its calculated ferromagnetic order at 0 K.", "The dispersion's lines are in the reciprocal axes of the conventional cell, and run from Γ up to the wave that doubles the primitive cell. A point with * is interpolated, which is least sure for the lowest branches, and can make a real mode imaginary, or an imaginary one real."]}, "run_times": {"this_property": ["r²SCAN single point, 26 runs (spin-polarised): from 27 s (28 atoms, 128 k-points) to 16 min (56 atoms, 64 k-points) on 16 vCPUs, summing to 3.0 h.", "phonopy, phonon spectrum and thermal properties from given force constants, 2 runs (28 atoms): 4 to 8 s each on 1 vCPU (Intel Xeon).", "phonopy, phonon density of states from given force constants (28 atoms): 2 s on 1 vCPU (Intel Xeon).", "phonopy, phonon dispersion from given force constants (28 atoms): 1 s on 1 vCPU (Intel Xeon).", "Together these used 48 vCPU-hours."]}}